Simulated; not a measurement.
{"step": "Si3H8* → SiH3SiH2* + SiH3*", "covered_by": "Cl*, 14 in the cell, or 8.9 a nm²", "face": "IrSi(011)", "about": "Part of a network of reactions for the thermal atomic layer deposition of IrSi on itself. The slab was cut from the crystal at rev-vdW-DF2's lattice (a = 5.556, b = 3.295, c = 6.265 Å), and is 7.4 Å thick, with its lowest 50% of atoms held and Si outermost. In rev-vdW-DF2 it had the lowest surface energy, by only 1 to 3%, of 38 endings of 9 low-index faces that aren't polar, each in its smallest cell, at chemical potentials midway between those of the film's equilibria with its two neighbouring solids. In rev-vdW-DF2's tests of this slab with Cl, CO and an adatom, a finer k-mesh than the energies' moved an energy of adsorption by up to 0.03 eV (1.6%), and more held layers by 0.07 eV (4.1%), where the percentages are of those energies' mean size.", "method": "Plane-wave PAW DFT in our DFT code. rev-vdW-DF2 made the structures and vibrations, from starts that learned potentials proposed, and r²SCAN+rVV10, optB88-vdW and RPBE are single points on those structures. optB88-vdW is close kin to rev-vdW-DF2, so their agreement shows little. RPBE has no dispersion, so it binds large fragments too weakly, to the slab and to each other. A star marks what is adsorbed. Energies are electronic, with no zero-point energy unless they say so. PET-MAD ran with D3 dispersion. The slab is Ir48Si48, with its lowest 48 atoms held, in a cell of 1.57 nm² by 27.5 Å, with a dipole correction. Its k-mesh is 2×2 shifted for structures and 2×2 shifted for energies, which are extrapolated from a Gaussian smearing of 0.2 eV. Each energy had a search for lower electronic states. rev-vdW-DF2's also tested for a magnet, and the other methods have spin only where it found one. In a bond or a structure the slab's atoms are marked (s) and the layer's (l), and z is from the slab's highest atom under the layer alone. Atoms count as bonded within 1.22 times the sum of their covalent radii plus 0.1 Å, and hollows of different stacking aren't told apart. Wavenumbers are with the slab held still, so by the reduced mass the stretch of a bond to one of its atoms is too low, by up to about half where that atom is much the lighter. The layer is held still too, so the stretch of a heavy atom's bond to one of its light atoms can be several times too low. The layer's copies are spectators, and whatever the equation names is added to them. Every structure has that same count, which stay whole on the slab but are arranged anew, and its energy is taken against the layer alone, as its own search arranged it, which needn't be the lowest way. What is added can squeeze the spectators into the rest of a small cell, which can cost more than on a wide face at this coverage. Only a metal atom that is added, bare or in a complex, may bond to spectators, and not if one of its ligands is their like. Any other bond to one counts as another species, and so as another step. Whether such a layer would form, or last at a process's temperature, isn't tested here. Each reactant and product is at its lowest found, in a cell of its own with the whole layer. But Si3H8* was sought by landing the free molecule, so a lower form may lie behind a barrier. A path may pass through such a form, and the values still count from the given one.", "the_layer_alone_in_rev-vdW-DF2": {"copies_by_their_bonds": {"Cl to 1 Si": 8, "Cl to 2 Ir": 6}}, "search": "The learned potential PET-MAD began 36 scans and 80 guesses with the bonds half made, and refined the lowest. DFT tried 1 of its lowest paths, and a lower one may exist. Moves between sites, of the spectators too, are taken to be faster than the step.", "known_errors": ["Against 15 barriers of small molecules on Ru, Rh, Ir and NiAl, derived from measurements (three are those of functionals that match molecular beams, one of them RPBE), the mean absolute error was 0.41 eV (46% of the mean size) in rev-vdW-DF2, 0.50 (55%) in r²SCAN+rVV10, 0.35 (39%) in optB88-vdW and 0.16 (18%) in RPBE. On average rev-vdW-DF2 put the 7 from the gas 0.56 eV (77%) too low, the 5 splittings on the surface 0.29 eV (31%) too low and the 3 recombinations 0.28 eV (22%) too high. In rev-vdW-DF2, 29 differences between them of over 0.2 eV (0.87 on average) were 58% off, and 86% had the right sign. So rev-vdW-DF2 missed our pass mark (0.2 eV and 25%, with differences under 50% off and 85% right in sign). RPBE met it. Trends between faces are barely tested. No measured case had a halogen, a precursor or a large ligand, or was on Mo or a silicide.", "That check is of clean faces. Among spectators only two values were checked, water's binding among O on Ru and CO's barrier to burning among O on Rh (with 0.44 of a layer, against the measured 0.5), and the mean absolute error was 0.18 eV (20% of the mean size) in rev-vdW-DF2, 0.33 (37%) in r²SCAN+rVV10, 0.18 (21%) in optB88-vdW and 0.27 (30%) in RPBE. These are too few for a pass.", "A lower arrangement may exist. A fragment that is no step's reactant has seldom had such a start.", "Of 161 random states and tops on covered faces, a search twice as long from another seed found one lower by over 0.1 eV for 29 (18%), by 1.12 eV at most, and only a higher one for 25. It found one for 1 of the 2 that had none.", "In 14 random cases with no spin in the narrower cells, VASP's r²SCAN+rVV10 gave the saddles' heights over their two ends within 0.008 eV of this program's on average (1.0% of their mean size), and 0.04 eV at worst."], "outcome": "On the lowest proposed path DFT couldn't converge this step's saddle, so the barrier is only an estimate, which may be too high or too low. The top is no stationary point: DFT relaxed it with its reacting coordinates held where PET-MAD's path was highest, and with springs on any other bond within the adsorbate that was about to part. Its distances from the slab were held too, as a first relaxation slid away from that point or was otherwise unsound. ", "reaction_energy_eV": {"covered": {"rev-vdW-DF2": -2.19, "optB88-vdW": -1.59, "RPBE": -0.47, "signs": "agree"}}, "in_rev-vdW-DF2": {"apart": {"Si3H8*": "it lies clear of the slab", "SiH3SiH2*": "Si to 2 Ir; H to 1 Ir", "SiH3*": "Si to 2 Ir; H to 1 Ir"}, "at_the_top": {"bonds_to_the_slab_Å": "none, and the nearest contact is 4.11 Å", "own_bonds_Å": {"Si1–H2": 1.49, "Si1–H3": 1.49, "Si1–H4": 1.49, "Si1–Si5": 2.34, "Si5–H6": 1.49, "Si5–H7": 1.49, "Si8–H9": 1.48, "Si8–H10": 1.49, "Si8–H11": 1.48}, "bader_charge_e": 0.43, "bader_charges_e": {"Si1": 2.22, "Si5": 1.12, "Si8": 2.1}, "work_function_eV": {"the_layer_alone": 5.97, "with_it": 5.08}, "moment_of_the_cell_μB": 0.42, "wavenumbers_cm-1": "122i 31 37 39 56 65 79 93 110 161 217 267 294 390 407 420 495 510 594 809 887 899 907 908 925 2146 2152 2162 2176 2183 2189 2234 2260", "to_the_nearest_spectators_Å": ["H9–Cl(l) 2.86", "H9–Cl(l) 2.88", "H11–Cl(l) 2.98"], "structure_Å": "Si1 0.00 0.00 4.72; H2 0.32 1.38 4.25; H3 0.26 -0.99 3.63; H4 0.81 -0.33 5.92; Si5 -2.23 -0.14 5.42; H6 -2.48 -0.08 6.89; H7 -3.35 0.49 4.66; Si8 -2.80 -4.18 4.37; H9 -1.85 -3.99 3.27; H10 -2.36 -5.06 5.48; H11 -4.24 -4.26 4.04; Cl(l) 0.38 -5.30 2.03; Cl(l) -0.84 -2.50 1.01; Cl(l) -6.07 -5.38 1.97"}}, "notes": ["Si3H8* is bound differently on the clean face (H to 1 Ir), so the two faces' values are of unlike states.", "The clean face's top is no saddle.", "The two faces' tops are bound in unlike ways, so their difference includes a change of path.", "Where a top lies below the reactants or the products, the barrier is only the rise to the higher of those.", "In RPBE the reactant lies above the free molecule at this structure, so barriers and rates from that state mean little there."], "doubts": ["Some of these results are doubtful; see the notes after them."], "notes_on_the_results": {"doubts": ["In rev-vdW-DF2 3 of 5 starts of Si3H8* on the clean face didn't stay as they were. The lowest of those became SiH3SiH2SiH2* + H*, 0.68 eV below the given state, which may be short-lived.", "On PET-MAD 49 of 112 starts of Si3H8* on the clean face broke up, so it may split as it lands. Its state is only the lowest that stayed whole.", "In rev-vdW-DF2 2 of 5 starts of SiH3* on the clean face didn't stay as they were. The lowest of those became SiH2* + H*, 0.30 eV below the given state, which may be short-lived."]}, "run_times": ["a search for a fragment's layers with the learned potential PET-MAD (120 atoms): 4,595 s on 16 vCPUs (AMD EPYC).", "anneals by molecular dynamics, and relaxations with a learned potential, and not DFT (110 atoms): 106 s on one shared H100.", "relaxations with a learned potential, and not DFT (110 atoms): 1 s on one shared H100.", "rev-vdW-DF2 relaxation of a slab in our DFT code, 4 runs (110 atoms): 137 to 169 s each on 16 vCPUs (AMD EPYC).", "rev-vdW-DF2 single point on a slab in our DFT code, with a search for lower electronic states, 4 runs (110 to 121 atoms): 35 to 4,278 s each on 16 vCPUs (AMD EPYC, Intel Xeon).", "a search for a fragment's poses with the learned potential PET-MAD (107 atoms): 722 s on 16 vCPUs (AMD EPYC).", "a search for a step's saddles with the learned potential PET-MAD, 2 runs (107 to 121 atoms): 3,274 to 4,817 s each on 16 vCPUs (AMD EPYC, Intel Xeon).", "a search for a fragment's poses among spectators with the learned potential PET-MAD (121 atoms): 353 s on 16 vCPUs (AMD EPYC).", "rev-vdW-DF2 search for a saddle and its ends in our DFT code, with the learned potential PET-MAD choosing the steps (121 atoms): 1,703 s on 16 vCPUs (AMD EPYC).", "r²SCAN+rVV10 single point on a slab in our DFT code, with a search for lower electronic states, 2 runs (110 to 121 atoms): 416 to 1,496 s each on 16 vCPUs (Intel Xeon).", "optB88-vdW single point on a slab in our DFT code, with a search for lower electronic states, 2 runs (110 to 121 atoms): 38 to 785 s each on 16 vCPUs (AMD EPYC).", "RPBE single point on a slab in our DFT code, with a search for lower electronic states, 2 runs (110 to 121 atoms): 28 to 397 s each on 16 vCPUs (AMD EPYC, Intel Xeon).", "rev-vdW-DF2 relaxation of a held top in our DFT code, with the learned potential PET-MAD choosing the steps (121 atoms): 97 s on 16 vCPUs (AMD EPYC).", "rev-vdW-DF2 force constants of an adsorbate by finite differences in our DFT code, 2 runs (121 atoms): 573 to 1,308 s each on 16 vCPUs (AMD EPYC, Intel Xeon)."]}